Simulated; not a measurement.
{"material": "amorphous SiO₂/largely crystalline HfO₂ with an oxide layer of 75% Nb and 25% Y", "family": "dipole layers between amorphous silica and largely crystalline hafnia", "design": {"dopant": "Y", "codopant": "Nb", "share": 75}, "added_cations_1e14_per_cm2": {"Nb": 5.44, "Y": 1.81}, "method": "Learned potentials made this structure. NEP89 quenched the two films, and PET-MAD relaxed them, and then, with every mass set to 25 u, melted the middle of the stack at 5000 K, held it at 3200 K for 4.5 ps, cooled it to 1400 K in 9 ps and then to 100 K, and relaxed it. r²SCAN at 500 eV (PAW, Γ point, dipole correction) then relaxed it for up to 12 steps, towards 0.12 eV/Å. Atoms tagged 0 stayed where the potentials put them, and those tagged 2 moved as one body. The undoped stacks' and crystalline oxides' values were calculated beforehand in the DFT code, with the same PAW files. A threshold shift is the vacuum step of a blank, which is the same stack with a layer of HfO₂, less this stack's.", "check_against_measurements": "This method missed its check: for six elements, differences between mean shifts were 0.32 V off, where 0.25 was allowed and predicting no change gives 0.44. That supports a large change's direction, and not its size. The other quantities are unchecked. No measured shift was compared for Nb. Measured with Y alone, in other stacks: −0.14 V for 0.1 nm of its oxide, and −0.22 V for 0.7 nm (Zheng et al., IEEE Transactions on Electron Devices, 2022).", "limits": "There is no silicon channel, gate metal or fixed charge, and the layer was put at the interface by hand. The potentials have no explicit long-range electrostatics. PET-MAD's energies favour large dipoles more than r²SCAN's do, so it probably exaggerates differences between layers. The slab's free faces can set its gap. The melt's height is fixed by an assumed volume for each oxide, which the added thickness mostly repeats.", "note": "This is one small glass. Its step scatters from glass to glass by 0.6 to 1.2 V, depending on the layer, so only the mean of many is a prediction. A state's shares are as the DFT code divides it among the atoms, and another division would give other shares.", "zero_of_the_shifts": "The blank only adds HfO₂ to HfO₂, which should shift nothing, yet its vacuum step lies 0.26 ± 0.05 V from that of the stack with no layer, for an unknown cause. So the zero of these shifts is unsure by about that much, and those from the blank were mostly more negative than the measured ones. This layer's mean shift is negative from the blank and positive from the stack with no layer, so the calculation doesn't show which way it moves a threshold.", "threshold_shift_of_all_cells_V": {"mean": -0.268, "standard_error": 0.062, "cells": 126, "mean_from_the_stack_with_no_layer": 0.007}, "r2SCAN": {"vacuum_step_hafnia_less_silica_eV": -1.181, "slab_gap_eV": 3.424, "highest_filled_state_shares": {"O": 0.96, "Si": 0.0, "Hf": 0.04, "Nb": 0.01, "Y": 0.0}, "lowest_empty_state_shares": {"O": 0.31, "Si": 0.02, "Hf": 0.01, "Nb": 0.65, "Y": 0.01}, "threshold_shift_V": -0.442, "largest_force_left_eV_per_angstrom": 0.106, "dopants": {"Nb": {"effective_coordination_number": 4.43, "oxygen_bond_angstrom": 1.901, "share_of_its_oxygens_on_Si": 0.22, "share_of_its_oxygens_on_Hf": 0.56}, "Y": {"effective_coordination_number": 4.64, "oxygen_bond_angstrom": 2.205, "share_of_its_oxygens_on_Si": 0.33, "share_of_its_oxygens_on_Hf": 0.22}}, "Si_O_Si_bridges": 44, "oxygens_on_one_Si": 8, "O_O_bonds": 0}, "structure_from_the_learned_potentials": {"cell_angstrom": [10.5, 10.5, 30.0], "elements": "O Si O Si O O O Si Si Si Si O O O O O O O Si O O O O O O O O Si Si O O O Si Si Si Si O O O O O Si O Si Si O O Si O O O Si Si Si O O Si O O O O O O O O O O Si Si O O Si O O O O Hf O Hf O Hf O O O O O O O Hf O O O O Hf O Hf Hf Hf Hf Hf O O O O O O O O Hf Hf O O O O O O O O Hf Hf O O Hf O Hf O O Hf O Hf O Hf O O Hf O Hf O Hf Hf O Hf O O O O O O O O O O O Nb Nb Nb O Nb Y O O O Nb O Y O O O O Nb", "tags": "11100011011101111000110011011101001011001111000111100000000100000100000112211211111112122112122122112222121111211122211212222222211211212212112211111111111111111111111111", "positions_angstrom": [[9.977, 3.029, 11.289], [7.985, 8.849, 13.92], [6.352, 2.354, 10.028], [8.991, 2.382, 6.514], [5.299, 9.043, 7.413], [9.316, 6.219, 5.428], [1.963, 10.116, 10.362], [9.143, 1.663, 11.434], [4.609, 7.704, 7.996], [2.119, 5.111, 11.357], [6.249, 2.495, 11.639], [0.994, 8.831, 12.33], [9.418, 9.768, 7.775], [9.926, 0.381, 12.017], [6.991, 5.473, 9.818], [2.676, 6.605, 11.126], [4.432, 5.021, 9.749], [3.86, 3.095, 8.301], [1.38, 1.75, 6.873], [6.755, 5.609, 5.42], [3.165, 4.188, 12.2], [4.5, 7.841, 9.585], [10.026, 8.776, 5.427], [5.055, 3.831, 6.161], [5.099, 1.812, 12.56], [8.676, 1.103, 10.002], [8.08, 2.36, 7.868], [4.072, 7.402, 11.073], [9.767, 4.682, 11.413], [8.566, 5.016, 12.366], [10.437, 7.407, 7.626], [7.734, 2.103, 12.226], [5.292, 5.45, 6.094], [2.692, 6.386, 6.445], [2.627, 0.855, 9.556], [8.342, 5.941, 9.054], [5.31, 6.546, 11.655], [9.58, 5.38, 9.93], [0.071, 2.704, 6.786], [8.96, 0.892, 5.809], [1.941, 4.392, 9.898], [2.323, 9.6, 11.859], [0.674, 5.214, 12.021], [10.037, 9.249, 11.719], [9.948, 10.167, 6.277], [8.339, 5.241, 7.613], [8.464, 3.611, 5.595], [7.449, 1.567, 9.097], [8.865, 8.54, 12.565], [2.817, 0.292, 12.811], [6.542, 9.416, 13.57], [4.161, 2.634, 6.779], [5.199, 0.071, 7.928], [8.218, 5.172, 5.994], [0.951, 0.298, 6.275], [2.693, 2.35, 6.107], [10.4, 7.28, 5.995], [2.547, 5.174, 7.538], [3.906, 0.121, 8.906], [10.054, 8.807, 10.138], [8.208, 7.57, 8.894], [5.4, 6.366, 7.461], [3.919, 6.022, 5.411], [6.625, 0.3, 8.636], [1.715, 1.569, 8.436], [2.881, 1.957, 10.729], [4.995, 1.237, 6.802], [9.597, 8.398, 8.625], [3.162, 4.442, 8.866], [3.12, 7.67, 7.339], [1.366, 6.71, 5.593], [5.718, 5.256, 10.741], [8.267, 2.735, 20.279], [1.836, 9.782, 24.585], [1.837, 6.285, 24.589], [7.877, 0.273, 17.461], [4.28, 4.394, 20.317], [1.834, 2.782, 24.586], [6.644, 9.738, 18.593], [0.141, 6.324, 20.938], [4.393, 1.073, 20.507], [8.748, 2.71, 17.281], [5.293, 0.84, 18.719], [2.481, 9.501, 17.568], [2.35, 4.793, 19.68], [4.241, 4.535, 22.576], [5.173, 10.004, 16.399], [9.491, 4.54, 22.575], [2.987, 8.033, 24.161], [5.521, 9.752, 20.903], [0.1, 9.733, 20.964], [9.494, 8.032, 22.576], [3.22, 4.035, 15.568], [2.984, 1.033, 24.158], [6.762, 1.035, 22.772], [1.232, 6.336, 19.076], [0.401, 9.783, 23.056], [5.652, 6.284, 23.06], [4.214, 8.16, 20.459], [9.217, 7.968, 20.471], [9.488, 1.039, 22.573], [1.516, 4.535, 22.771], [9.527, 9.787, 24.524], [9.525, 2.787, 24.526], [4.871, 8.481, 18.6], [9.529, 6.284, 24.531], [7.801, 7.436, 14.782], [10.475, 8.052, 18.877], [1.382, 9.646, 19.269], [9.079, 4.567, 20.547], [6.766, 4.536, 22.77], [2.34, 7.75, 19.948], [3.037, 2.509, 20.201], [5.191, 6.683, 16.647], [4.237, 1.034, 22.576], [7.088, 6.284, 24.589], [4.278, 9.785, 24.533], [7.32, 8.1, 17.638], [1.91, 2.479, 15.689], [8.233, 1.035, 24.157], [2.973, 10.127, 20.354], [4.278, 6.282, 24.529], [8.237, 8.034, 24.16], [1.521, 8.034, 22.77], [2.984, 4.532, 24.16], [7.085, 2.786, 24.587], [6.768, 8.033, 22.772], [5.648, 2.786, 23.059], [7.087, 9.783, 24.586], [9.374, 1.105, 20.436], [0.4, 1.017, 19.045], [5.649, 9.783, 23.06], [0.243, 2.818, 20.896], [8.164, 9.788, 20.021], [0.398, 2.785, 23.056], [4.972, 6.294, 20.845], [8.235, 4.535, 24.159], [1.512, 1.034, 22.769], [1.415, 2.932, 19.128], [0.4, 6.285, 23.06], [5.439, 2.817, 20.98], [4.821, 4.555, 16.52], [4.243, 8.04, 22.578], [4.275, 2.784, 24.528], [7.878, 1.938, 14.845], [10.302, 4.679, 18.947], [8.109, 6.309, 20.382], [9.6, 4.345, 15.113], [6.557, 4.95, 15.5], [6.005, 4.091, 11.862], [1.004, 3.666, 17.156], [2.412, 6.732, 17.411], [8.443, 5.716, 17.304], [3.113, 2.304, 12.573], [3.613, 8.1, 16.932], [7.148, 6.745, 16.397], [3.517, 1.222, 15.164], [4.448, 1.19, 16.922], [4.578, 9.927, 14.133], [8.849, 9.804, 14.914], [3.732, 8.725, 11.957], [1.676, 2.548, 13.648], [8.853, 0.92, 15.954], [5.499, 2.588, 16.49], [7.776, 3.959, 14.001], [2.77, 1.913, 17.605], [3.495, 8.324, 15.133], [4.86, 4.444, 18.476], [0.177, 1.37, 15.852], [9.618, 4.203, 16.923]]}, "structure_after_r2SCAN": {"cell_angstrom": [10.5, 10.5, 30.0], "elements": "O Si O Si O O O Si Si Si Si O O O O O O O Si O O O O O O O O Si Si O O O Si Si Si Si O O O O O Si O Si Si O O Si O O O Si Si Si O O Si O O O O O O O O O O Si Si O O Si O O O O Hf O Hf O Hf O O O O O O O Hf O O O O Hf O Hf Hf Hf Hf Hf O O O O O O O O Hf Hf O O O O O O O O Hf Hf O O Hf O Hf O O Hf O Hf O Hf O O Hf O Hf O Hf Hf O Hf O O O O O O O O O O O Nb Nb Nb O Nb Y O O O Nb O Y O O O O Nb", "tags": "11100011011101111000110011011101001011001111000111100000000100000100000112211211111112122112122122112222121111211122211212222222211211212212112211111111111111111111111111", "positions_angstrom": [[10.005, 3.056, 11.234], [8.113, 9.018, 13.938], [6.384, 2.367, 10.04], [8.991, 2.382, 6.514], [5.299, 9.043, 7.413], [9.316, 6.219, 5.428], [1.978, 10.158, 10.385], [9.179, 1.689, 11.41], [4.609, 7.704, 7.996], [2.15, 5.124, 11.366], [6.305, 2.516, 11.654], [1.035, 8.851, 12.332], [9.418, 9.768, 7.775], [10.007, 0.427, 11.976], [7.0, 5.465, 9.819], [2.7, 6.625, 11.15], [4.439, 5.027, 9.739], [3.86, 3.095, 8.301], [1.38, 1.75, 6.873], [6.755, 5.609, 5.42], [3.205, 4.203, 12.192], [4.499, 7.848, 9.581], [10.026, 8.776, 5.427], [5.055, 3.831, 6.161], [5.16, 1.8, 12.562], [8.688, 1.1, 9.997], [8.08, 2.36, 7.868], [4.089, 7.428, 11.08], [9.802, 4.701, 11.378], [8.597, 5.045, 12.327], [10.437, 7.407, 7.626], [7.791, 2.128, 12.223], [5.292, 5.45, 6.094], [2.692, 6.386, 6.445], [2.648, 0.889, 9.57], [8.342, 5.941, 9.054], [5.327, 6.562, 11.643], [9.606, 5.403, 9.904], [0.071, 2.704, 6.786], [8.96, 0.892, 5.809], [1.952, 4.407, 9.907], [2.358, 9.634, 11.872], [0.698, 5.226, 12.013], [10.093, 9.291, 11.696], [9.948, 10.167, 6.277], [8.339, 5.241, 7.613], [8.464, 3.611, 5.595], [7.456, 1.563, 9.1], [8.914, 8.626, 12.56], [2.815, 0.335, 12.84], [6.677, 9.608, 13.6], [4.161, 2.634, 6.779], [5.199, 0.071, 7.928], [8.218, 5.172, 5.994], [0.951, 0.298, 6.275], [2.693, 2.35, 6.107], [10.4, 7.28, 5.995], [2.547, 5.174, 7.538], [3.906, 0.121, 8.906], [10.086, 8.806, 10.127], [8.208, 7.57, 8.894], [5.4, 6.366, 7.461], [3.919, 6.022, 5.411], [6.625, 0.3, 8.636], [1.715, 1.569, 8.436], [2.948, 1.979, 10.742], [4.995, 1.237, 6.802], [9.597, 8.398, 8.625], [3.162, 4.442, 8.866], [3.12, 7.67, 7.339], [1.366, 6.71, 5.593], [5.72, 5.26, 10.738], [8.551, 3.055, 20.304], [2.093, 10.094, 24.614], [2.094, 6.596, 24.618], [8.071, 0.476, 17.445], [4.523, 4.689, 20.337], [2.091, 3.094, 24.614], [6.886, 9.98, 18.649], [0.391, 6.615, 20.968], [4.678, 1.372, 20.514], [8.952, 2.909, 17.297], [5.513, 1.083, 18.684], [2.724, 9.77, 17.603], [2.592, 5.081, 19.722], [4.498, 4.847, 22.605], [5.302, 10.2, 16.358], [9.748, 4.852, 22.603], [3.244, 8.345, 24.19], [5.799, 10.053, 20.913], [0.361, 10.04, 20.999], [9.751, 8.344, 22.605], [3.384, 4.262, 15.574], [3.24, 1.345, 24.187], [7.019, 1.347, 22.801], [1.481, 6.629, 19.105], [0.658, 10.094, 23.085], [5.909, 6.596, 23.089], [4.454, 8.458, 20.488], [9.487, 8.28, 20.506], [9.744, 1.351, 22.602], [1.773, 4.847, 22.8], [9.784, 10.098, 24.553], [9.782, 3.099, 24.554], [5.109, 8.747, 18.627], [9.786, 6.596, 24.56], [7.943, 7.628, 14.824], [10.738, 8.355, 18.91], [1.648, 9.942, 19.308], [9.351, 4.896, 20.572], [7.023, 4.848, 22.799], [2.583, 8.04, 19.998], [3.311, 2.782, 20.182], [5.38, 6.921, 16.688], [4.494, 1.346, 22.604], [7.345, 6.596, 24.617], [4.535, 10.097, 24.562], [7.544, 8.338, 17.676], [2.095, 2.698, 15.709], [8.49, 1.347, 24.186], [3.25, 10.416, 20.381], [4.535, 6.594, 24.558], [8.494, 8.345, 24.189], [1.778, 8.346, 22.798], [3.24, 4.844, 24.188], [7.342, 3.098, 24.616], [7.025, 8.345, 22.8], [5.905, 3.097, 23.088], [7.344, 10.095, 24.615], [9.636, 1.418, 20.47], [0.657, 1.309, 19.09], [5.906, 10.095, 23.089], [0.511, 3.131, 20.922], [8.434, 10.084, 20.043], [0.655, 3.097, 23.085], [5.216, 6.59, 20.863], [8.492, 4.847, 24.188], [1.769, 1.346, 22.798], [1.671, 3.215, 19.161], [0.657, 6.597, 23.089], [5.695, 3.116, 21.002], [4.99, 4.791, 16.528], [4.5, 8.352, 22.607], [4.532, 3.096, 24.557], [8.113, 2.103, 14.835], [10.545, 4.994, 18.941], [8.373, 6.628, 20.401], [9.801, 4.539, 15.144], [6.708, 5.183, 15.51], [6.012, 4.102, 11.86], [1.201, 3.851, 17.192], [2.646, 6.98, 17.452], [8.592, 5.891, 17.343], [3.169, 2.322, 12.612], [3.833, 8.356, 16.947], [7.331, 6.963, 16.46], [3.701, 1.472, 15.095], [4.655, 1.41, 16.893], [4.705, 10.113, 14.111], [9.027, 9.978, 14.885], [3.773, 8.772, 11.945], [1.74, 2.647, 13.672], [9.075, 1.081, 15.947], [5.685, 2.821, 16.441], [7.94, 4.122, 14.08], [3.003, 2.129, 17.595], [3.649, 8.52, 15.151], [5.085, 4.686, 18.486], [0.39, 1.523, 15.919], [9.814, 4.407, 16.956]]}, "run_times": ["melt and quench of 2 cells with the learned potential PET-MAD, 64 runs (170 atoms): 3,307 to 7,091 s each on 4 vCPUs (AMD EPYC, Intel Xeon).", "r²SCAN relaxation, 127 runs (170 atoms): 112 to 1,051 s each on 16 vCPUs (AMD EPYC, Intel Xeon).", "HSE06 single point, 4 runs (170 atoms): 429 to 949 s each on 16 vCPUs (AMD EPYC, Intel Xeon)."]}